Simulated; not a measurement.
{"formula": "La4NiAu3", "space_group": "Pmm2", "property": "Mössbauer parameters", "of": {"nucleus": "197Au"}, "method": {"name": "r²SCAN", "program": "dft", "known_error": "Those of linear gold(I) were 11 to 38% too small, and those of square-planar gold(III) up to 1.9 mm/s off, most of all where the measured one is near zero."}, "notes": ["Spin–orbit coupling is left out, which can move the gradients at and beside Au. In our tests it moved some heavy elements' by next to nothing, and Bi's in Bi₂Se₃ by over half.", "The line was fitted to shifts from −1.47 to +2.45 mm/s, so one outside that range may be further off."], "structure": {"cell": {"a": 3.982, "b": 4.746, "c": 11.272}, "sites": [["La", "1a", 0, 0, 0], ["La", "1b", 0, 0.5, 0.2868], ["La", "1c", 0.5, 0, 0.5285], ["La", "1d", 0.5, 0.5, 0.7843], ["Ni", "1a", 0, 0, 0.7338], ["Au", "1b", 0, 0.5, 0.5702], ["Au", "1c", 0.5, 0, 0.2365], ["Au", "1d", 0.5, 0.5, 0.0625]], "relaxed_in": "r²SCAN", "starting_structure": "a calculated one from the Alexandria database"}, "values": {"sites": {"Au1": {"isomer_shift_mm_per_s": null, "quadrupole_splitting_mm_per_s": 2.09, "Vzz_1e21_V_per_m2": 19.6, "asymmetry": 0.2, "Vzz_axis": "along a"}, "Au2": {"isomer_shift_mm_per_s": null, "quadrupole_splitting_mm_per_s": 2.46, "Vzz_1e21_V_per_m2": 22.2, "asymmetry": 0.52, "Vzz_axis": "along a"}, "Au3": {"isomer_shift_mm_per_s": null, "quadrupole_splitting_mm_per_s": 1.9, "Vzz_1e21_V_per_m2": 17.9, "asymmetry": 0.12, "Vzz_axis": "along a"}}}, "ground_state": {"method": "r²SCAN", "program": "dft", "energy_above_hull_meV_per_atom": 20, "magnetic_order": "none"}, "notes_on_the_results": {"notes": ["The parameters are for atoms at rest. Velocities are for the γ ray of 77.3 keV. The splitting has the sign of eQVzz, for the ground level's tabulated quadrupole moment Q of +547 mb (Stone, IAEA, INDC(NDS)-0833, 2021). A site's number counts its element's sites in the structure's order.", "At Au1 the isomer shift comes out as +7.61 mm/s.", "At Au2 the isomer shift comes out as +7.00 mm/s.", "At Au3 the isomer shift comes out as +7.20 mm/s.", "By Löwdin's projections in the DFT code, Au1's d orbitals hold 9.54 electrons, and dxy + dx²−y² − (dxz + dyz)/2 − dz² is −0.01, with z along the axis of Vzz; Au2's d orbitals hold 9.57 electrons, and dxy + dx²−y² − (dxz + dyz)/2 − dz² is −0.01, with z along the axis of Vzz; Au3's d orbitals hold 9.56 electrons, and dxy + dx²−y² − (dxz + dyz)/2 − dz² is −0.02, with z along the axis of Vzz. These counts move charge from anions to cations, so they compare only between sites with like neighbours, and to about 0.03 electron. A positive imbalance makes Vzz more positive, but uneven p orbitals, which aren't counted, often outweigh it.", "The isomer shift is against a source in Pt, from the density at the nucleus by a straight line that is fitted to the measured shifts of 12 sites. It misses those by nearly a fifth of their range, so the shift isn't given as a value."]}, "run_times": {"this_property": ["r²SCAN single point with electric field gradients (8 atoms, 1,800 k-points): 47 s on 16 vCPUs (Intel Xeon).", "r²SCAN single point with electric field gradients on a coarser k-mesh as a check (8 atoms, 864 k-points): 2.6 min on 4 vCPUs (Intel Xeon).", "r²SCAN single point (8 atoms, 432 k-points): 81 s on 4 vCPUs (AMD EPYC).", "Together these used 29 vCPU-minutes."]}}